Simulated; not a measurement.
{"formula": "Rb3K2AuBi2", "space_group": "R-3m", "property": "refractive index and optical absorption", "method": {"name": "r²SCAN+rVV10 by independent particles, moved to HSE06's gap, without excitons, local fields, phonons or spin–orbit coupling", "program": "dft", "known_error": "In our test on PbTe, whose gap spin–orbit coupling nearly closes, this method falsely made it a solar cell of 28% efficiency."}, "notes": ["If p, d or f levels of Au and Bi form a band edge, spin–orbit coupling mixes them, which can brighten a weak or forbidden transition, though not one that parity forbids, and can shrink the spread between polarisations.", "The onsets share the error of HSE06's gap. In our tests on 56 compounds of Tl, Pb or Bi, HSE06 without spin–orbit coupling missed the measured gap by 0.5 eV on average, and was usually too wide.", "The remaining notes are on the crystal's structure and ground state.", "The ground state's two gaps alone don't show whether spin–orbit coupling has inverted the bands.", "Without spin–orbit coupling, the gap in r²SCAN+rVV10 of a compound of Pb, Bi or Po can be far wider than the real one, as it is in PbTe and Bi₂Te₃.", "With spin–orbit coupling a gap in r²SCAN+rVV10 is usually too narrow, unless the bands are inverted, so it needn't be nearer the real one than the gap without."], "caution": "Some of these results are doubtful; see the notes after them.", "values": {"refractive_index_at_long_wavelengths": 2.76, "electronic_permittivity": 7.62, "refractive_index_at_589_nm": 4.27, "refractive_index_at_589_nm_by_polarisation": {"across c": 2.93, "along c": 6.13}, "birefringence_at_long_wavelengths": 0.716, "birefringence_at_589_nm": 3.197, "abbe_number": null, "onset_of_direct_absorption_at_1_per_μm_eV": 1.46, "onset_above_band_gap_eV": 0.57, "onset_of_direct_absorption_at_10_per_μm_eV": 2.0, "direct_absorption_at_589_nm_per_μm": 14, "efficiency_of_an_ideal_solar_cell_0.5_μm_thick_by_direct_absorption_percent": 17.8}, "structure": {"cell": {"a": 6.095, "c": 29.401}, "sites": [["Rb", "3a", 0, 0, 0], ["Rb", "6c", 0, 0, 0.1366], ["K", "6c", 0, 0, 0.2835], ["Au", "3b", 0, 0, 0.5], ["Bi", "6c", 0, 0, 0.407]], "relaxed_in": "r²SCAN+rVV10", "starting_structure": "a guess, made by putting other elements into another crystal's structure, and relaxing or resizing it with learned potentials"}, "ground_state": {"method": "r²SCAN+rVV10", "program": "dft", "energy_above_hull_meV_per_atom": 0, "magnetic_order": "none"}, "notes_on_the_results": {"notes": ["Spin–orbit coupling takes much of HSE06's gap, so this spectrum, which lacks it, may be far from the real one.", "Every transition is moved up by 0.12 eV, which makes the least direct gap 1.19 eV, as in HSE06. The band gap in HSE06 is 0.89 eV, and without phonons nothing is absorbed between the two.", "The transition across r²SCAN+rVV10's least direct gap, at Γ, is forbidden or nearly so: its Kane energy 2|p|²/m is under 0.01 eV. The first transition at that point whose mean Kane energy is 1 eV or more lies 0.29 eV higher.", "Some polarisation reaches 1 per μm at 1.42 eV, and at 1.57 eV all of them do, a spread of 0.15 eV. By axis, it is first reached at 1.42 eV across c and 1.57 eV along c.", "Up to 8 eV, the mean ε₂, smoothed by 0.1 eV, has peaks of 14 at 3.2 eV and 4.1 at 4.9 eV.", "Light of 589 nm lies above the direct gap, so the index there is the real part of a complex one, which we haven't tested and which can change fast with the wavelength. The mean index doesn't rise from 656 nm to 486, where it is 3.62 and 3.06, so it has no Abbe number.", "Sunlight (AM1.5G) offers 52.1 mA/cm² above the band gap of 0.89 eV, of which a film 500 nm thick on a mirror, with no reflection at its front, absorbs 32.7 by direct transitions. With only the radiative loss of a perfect absorber with that gap, a film's efficiency would be 17.8%.", "Spin–orbit coupling, which is left out, narrows the least direct gap by 0.44 eV, and may move the onsets by as much. A solar cell's efficiency could be far from this one.", "Spin–orbit coupling may invert these bands, which would make this spectrum's edge false."]}, "run_times": {"this_property": ["HSE06 single point with band energies (8 atoms, 49 k-points, bands at 3 k-points): 58 s on 16 vCPUs (Intel Xeon).", "r²SCAN+rVV10 single point with independent-particle optics (8 atoms, 108 k-points, 101 bands, k·p interpolation between the k-points): 60 s on 4 vCPUs (Intel Xeon).", "r²SCAN+rVV10 single point with independent-particle optics (8 atoms, 108 k-points, 1 k-point for the optics, 15 empty bands): 29 s on 4 vCPUs (Intel Xeon).", "Together these used 21 vCPU-minutes."]}}